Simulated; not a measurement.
{"formula": "LaMnInSe3", "space_group": "Pnma", "property": "band gap", "method": {"name": "HSE06, without phonons or spin–orbit coupling", "program": "dft", "known_error": "In our tests on eight chalcogenides of divalent manganese, HSE06 missed the measured gap by 0.3 eV on average, and was about 1 eV too narrow in the one oxide."}, "notes": ["Whether the gap is direct is judged in the zone of the magnetic cell, which is twice as large as the crystal's primitive cell and folds its bands.", "HSE06 with spin–orbit coupling isn't set up here for magnets.", "Spin–orbit coupling, which is left out, may change this gap.", "The remaining notes are on the crystal's structure and ground state.", "r²SCAN+rVV10 can choose the wrong magnetic order, or give one to a crystal that really has none."], "structure": {"cell": {"a": 12.049, "b": 4.372, "c": 12.229}, "sites": [["La", "4c", 0.011, 0.25, 0.177], ["Mn", "4c", 0.2585, 0.25, 0.8082], ["In", "4c", 0.1669, 0.25, 0.5119], ["Se", "4c", 0.1077, 0.25, 0.9458], ["Se", "4c", 0.2721, 0.25, 0.2046], ["Se", "4c", 0.4618, 0.25, 0.848]], "relaxed_in": "r²SCAN+rVV10", "starting_structure": "a calculated one from the Open Quantum Materials Database"}, "values": {"band_gap_eV": 1.84, "gap_type": "indirect", "least_direct_gap_eV": 2.01, "band_gap_with_spin_orbit_eV": null}, "ground_state": {"method": "r²SCAN+rVV10", "program": "dft", "energy_above_hull_meV_per_atom": 62, "band_gap_eV": 1.37, "magnetic_order": "antiferromagnetic"}, "run_times": {"this_property": ["HSE06 single point with band energies (48 atoms, 4 k-points, bands at 1 k-point, spin-polarised): 79 s on 32 vCPUs (AMD EPYC).", "PBEsol+U single point (48 atoms, 2 k-points, spin-polarised): 18 s on 4 vCPUs (AMD EPYC).", "HSE06 single point (48 atoms, 4 k-points, spin-polarised): 60 s on 32 vCPUs (AMD EPYC).", "Together these used 75 vCPU-minutes."]}}